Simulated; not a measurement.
{"formula": "CuBeGaSe3", "space_group": "Cm", "property": "point defect", "of": {"defect": "Se vacancy", "site": ["Se", "2a", 0.4933, 0, 0.7338]}, "method": {"name": "r²SCAN supercell at one k-point, searched from several starting structures in PBEsol, corrected for its size, and set against HSE06's band edges", "program": "VASP 6.6.1, with our DFT code for the band edges and the permittivity, and pydefect 0.10.1 for the correction", "known_error": "Seven anion vacancies' levels were 0.6 eV from measured ones on average; formation energies were 0.5 eV off for Schottky and Frenkel pairs, nearly all in halides, and a like calculation of neutral oxygen vacancies was 0.8 eV off."}, "notes": ["The remaining notes are on the crystal's structure and ground state.", "r²SCAN puts Cu's and Ag's filled d levels too high, so such a compound's gap is typically 0.6 to 1.1 eV too narrow, and can close."], "caution": "Some of these results are doubtful; see the notes after them.", "values": {"host_band_gap_eV": 1.79, "stable_charges": [0, -1, -2], "transition_levels": [{"charges": "0/-1", "above_valence_band_eV": 1.24, "below_conduction_band_eV": 0.56}, {"charges": "-1/-2", "above_valence_band_eV": null, "below_conduction_band_eV": null}], "formation_energy_with_fermi_level_at_valence_band_top_eV": {"0": 1.82, "-1": 3.06, "-2": 4.81, "-3": 7.06}, "formation_energy_with_fermi_level_in_mid_gap_eV": 1.82, "growth_for_these_energies": {"favours_the_defect": "most", "chemical_potentials_from_elements_at_0_K_eV": {"Se": -0.91}, "in_equilibrium_with": ["the phases into which the crystal would decompose, in its place", "elemental Cu", "solid CuGaSe₂ from the Materials Project", "solid GaSe from the Materials Project"]}, "opposite_growth": {"chemical_potentials_from_elements_at_0_K_eV": {"Se": 0.0}, "in_equilibrium_with": ["the phases into which the crystal would decompose, in its place", "elemental Se"], "adds_to_formation_energy_eV": 0.91}, "unpaired_electrons": {"0": 0, "-1": 1, "-2": 0}, "capture_of_a_carrier": {"charge_before": -1, "captures": "hole", "zero_phonon_line_eV": 1.24, "relaxation_energy_eV": 0.35, "mean_phonon_energy_meV": 24, "huang_rhys_factor": null, "classical_barrier_to_nonradiative_capture_eV": null, "emission_peak_if_radiative_eV": 0.88, "emission_width_at_300_K_eV": 0.33}}, "structure": {"cell": {"a": 12.736, "b": 3.841, "c": 5.482, "beta": 115.42}, "sites": [["Cu", "2a", 0, 0, 0], ["Be", "2a", 0.3395, 0, 0.3417], ["Ga", "2a", 0.6694, 0, 0.6829], ["Se", "2a", 0.1771, 0, 0.4139], ["Se", "2a", 0.4933, 0, 0.7338], ["Se", "2a", 0.8373, 0, 0.1153]], "relaxed_in": "r²SCAN", "starting_structure": "a calculated one, made by putting other elements into a structure from the Materials Project or the Crystallography Open Database and relaxing it with the learned potential PET-OMat"}, "ground_state": {"method": "r²SCAN", "program": "our DFT code", "energy_above_hull_meV_per_atom": 27, "magnetic_order": "none"}, "notes_on_the_results": {"notes": ["Charges from +2 to −4 were calculated, in a supercell of 54 atoms whose images lie 11.5 Å apart. There, at one mean-value k-point, away from Γ, VASP relaxed 21 defect structures with PBEsol, and then, with r²SCAN, the best at each charge that the defect held. A relaxation stops, often at its first step in the second functional, once it is predicted to gain under 4 meV more in the first or 8 meV in the second, and that gain is counted. One that runs out of steps may have up to 50 meV left. The size correction (after Kumagai and Oba) uses a static permittivity of 9.7 to 10.3 by axis. Of three sites it is on the one that is lowest at a charge of +2, by 0.21 and 0.52 eV in PBEsol. Its other charges were started only there, and on another site its levels may differ.", "Aligned by the mean electrostatic potential, HSE06's valence-band top lies 0.58 eV below r²SCAN's, and its conduction-band bottom 0.18 eV above r²SCAN's, whose gap is 1.03 eV with the supercell's settings. Unless it is said below, a deep level stays put while those edges move, so its depth changes by that edge's shift.", "At a charge of 0, its nearest Be (at first 2.20 Å away) moves about 0.45 Å outwards, its nearest Ga (at first 2.38 Å away) moves about 0.6 Å inwards, and its 2 nearest Cu (at first 2.39 Å away) move about 0.75 Å inwards. At a charge of −1, with one unpaired electron and 67% of the atoms' spin on one Ga, one Be, two Cu and one Se, one Cu atom nearby moves 1.6 Å towards the site, and then has 1 Cu at 2.36 Å, 1 Be at 2.37 Å, 1 Ga at 2.46 Å and 1 Se at 2.49 Å, while one other Cu atom moves 1.6 Å towards the site. At a charge of −2, one Cu atom nearby moves 1.7 Å towards the site, and then has 1 Be at 2.25 Å, 1 Cu at 2.43 Å, 1 Ga at 2.53 Å and 2 Se at 2.55 to 2.67 Å, while one other Cu atom moves 1.3 Å towards the site.", "These energies put the crystal 27 meV per atom above its competing phases of other formulas, which is within the functional's error, so it is taken as level with them, which narrows the chemical potentials' range or fixes them.", "At a charge of −1 the defect can capture a hole from the valence-band top, which frees 1.24 eV. The atoms then move, by 11.7 amu^½ Å in mass-weighted distance, and give 0.35 eV to phonons, so the emission peaks at 0.88 eV. Of that relaxation, 0.06 eV is the correction for the cell's size, mostly for the ions' polarisation beyond it. The motion and its forces are only those within the cell. By the forces that set off that motion, the phonons' mean energy is 24 meV. That makes the band 0.22 eV wide at half its height in the cold, and 0.33 eV at 300 K. The classical barrier to capture and the Huang–Rhys factor are too sensitive to the small forces that were left on the initial structure to be given. Any error in HSE06's gap passes into these energies. Stiff modes rule the phonons' mean energy, and far softer ones the atoms' motion, so a Huang–Rhys factor made from that energy couldn't be trusted. In our tests in GaN, this method's emission peaks were 0.15 to 0.9 eV too low.", "That near the conduction-band bottom, and at so high a charge, (−1/−2) may not lie in the gap at all, given the error of the correction for the cell's size.", "Where this defect's charge is −2, −3 or −4, an atom has left its site, or a carrier lies some way off, so the defect has no clear centre. The size correction's point charge is then put at whichever of several places, among the defect's parts, makes the correction largest. One point charge describes so extended a defect only roughly, so those energies and their levels are less sure.", "At a charge of −3, where it isn't stable, the last carriers may be the band's own, which only so small a cell holds near the defect. The size correction reaches 2.0 eV, so the energy at a charge of −3 is less sure. The level (−1/−2) lies inside r²SCAN's own conduction band, and would leave the gap if it moved with that edge to HSE06's. Only the nearest neighbours are listed, so longer bonds may be left out.", "Any figure here that rests on the energy at a charge of −4 may be only rough. The size correction takes the defect for one point charge, which fits at least one of its states there poorly.", "At a charge of −4 another of the defect's structures may be lower than the one that was picked from the search in PBEsol, so that state's energy may be some tenths of an eV too high.", "At one or more charges, the potentials at the distant atoms, on which the correction for the supercell's size is aligned, disagree among themselves. So that correction is unusually uncertain there, and the values that it's likeliest to spoil aren't given."]}, "run_times": {"this_property": ["Our DFT code, r²SCAN single point (6 atoms, 72 k-points): 5 s on 4 vCPUs (AMD EPYC 9R45).", "Our DFT code, HSE06 single point with band energies (6 atoms, 135 k-points, bands at 4 k-points): 91 s on 16 vCPUs (AMD EPYC).", "Our DFT code, r²SCAN single point with band energies (6 atoms, 144 k-points, bands at 4 k-points): 9 s on 4 vCPUs (AMD EPYC).", "Our DFT code, r²SCAN DFPT Γ-point phonons, permittivity and Born charges with their ground state (6 atoms, 192 k-points, 1,296-point k-mesh for the density and further k-points of its own for the field's response): 2.0 min on 16 vCPUs (AMD EPYC).", "pydefect, finite-size charge corrections, 22 runs: 2 s each on 4 vCPUs (AMD EPYC), summing to 44 s.", "Its runs, timed or not, include those on the perfect crystal, and any on an element, but not those behind its hull of competing phases."]}}